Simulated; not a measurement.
{"formula": "MgCu6Al8", "space_group": "R-3", "property": "electric field gradients and quadrupole couplings", "method": {"name": "r²SCAN", "program": "dft", "known_error": "In our tests on 74 crystals, 83 quadrupole couplings of various elements lay typically 10% from the measured ones, and within 25% four times in five, though small ones can be far off."}, "notes": ["The gradients are for atoms at rest. Vzz is the tensor's principal value of largest size. A coupling is the size of eQVzz/h, for the isotope's tabulated quadrupole moment Q (Stone, IAEA, INDC(NDS)-0833, 2021). A site's number counts its element's sites in the structure's order."], "caution": "Some of these results are doubtful; see the notes after them.", "values": {"sites": {"Mg": {"Vzz_1e21_V_per_m2": 2.56, "asymmetry": 0.0, "isotope": "25Mg", "quadrupole_coupling_size_MHz": 12.3, "highest_NQR_line_MHz": 3.69}, "Cu": {"Vzz_1e21_V_per_m2": -0.46, "asymmetry": 0.66, "Vzz_axis": "at right angles to c", "isotope": "63Cu", "quadrupole_coupling_size_MHz": 2.43, "highest_NQR_line_MHz": 1.3}, "Al1": {"Vzz_1e21_V_per_m2": 2.42, "asymmetry": 0.0, "isotope": "27Al", "quadrupole_coupling_size_MHz": 8.59, "highest_NQR_line_MHz": 2.58}, "Al2": {"Vzz_1e21_V_per_m2": -1.68, "asymmetry": 0.44, "isotope": "27Al", "quadrupole_coupling_size_MHz": 5.94, "highest_NQR_line_MHz": 1.72}}}, "structure": {"cell": {"a": 7.213, "c": 14.791}, "sites": [["Mg", "3a", 0, 0, 0], ["Cu", "18f", 0.0001, 0.3406, 0.9489], ["Al", "6c", 0, 0, 0.3343], ["Al", "18f", 0.0007, 0.6651, 0.8819]], "relaxed_in": "r²SCAN", "starting_structure": "a calculated one from the Alexandria database"}, "ground_state": {"method": "r²SCAN", "program": "dft", "energy_above_hull_meV_per_atom": 35, "magnetic_order": "none"}, "notes_on_the_results": {"notes": ["At Cu, a coarser mesh of k-points changes the gradient by 9%.", "By Löwdin's projections, Cu's d orbitals hold 9.71 electrons, and dxy + dx²−y² − (dxz + dyz)/2 − dz² is −0.02, with z along the axis of Vzz. These counts move charge from anions to cations, so they compare only between sites with like neighbours, and to about 0.03 electron. A positive imbalance makes Vzz more positive, but uneven p orbitals, which aren't counted, often outweigh it.", "At Mg, Al1 and Al2, a coarser mesh of k-points may change the gradient by up to a quarter, or by 0.04 × 10²¹ V/m² where it is small."]}, "run_times": {"this_property": ["r²SCAN single point with electric field gradients, 2 runs (15 atoms): 16 s (500 k-points) and 34 s (10×10×10 k-mesh) on 16 vCPUs (Intel Xeon).", "r²SCAN single point (15 atoms, 500 k-points): 24 s on 16 vCPUs (Intel Xeon).", "Together these used 20 vCPU-minutes."]}}